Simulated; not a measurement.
{"formula": "Bi2Te2S", "space_group": "R3m", "property": "electric field gradients and quadrupole couplings", "method": {"name": "r²SCAN+rVV10", "program": "dft", "known_error": "In our tests on 74 crystals, 83 quadrupole couplings of various elements lay typically 10% from the measured ones, and within 25% four times in five, though small ones can be far off."}, "notes": ["The gradients are for atoms at rest. Vzz is the tensor's principal value of largest size. A coupling is the size of eQVzz/h, for the isotope's tabulated quadrupole moment Q (Stone, IAEA, INDC(NDS)-0833, 2021, and for Bi arXiv:2503.19488). A site's number counts its element's sites in the structure's order. The gradients are calculated with harder PAW data than usual, which can change the gradients at elements other than Bi by about a tenth.", "Spin–orbit coupling is left out, which can move the gradients at and beside Bi and Te. In our tests it moved some heavy elements' by next to nothing, and Bi's in Bi₂Se₃ by over half.", "The remaining notes are on the crystal's structure and ground state.", "Without spin–orbit coupling, the gap in r²SCAN+rVV10 of a compound of Pb, Bi or Po can be far wider than the real one, as it is in PbTe and Bi₂Te₃.", "With spin–orbit coupling a gap in r²SCAN+rVV10 is usually too narrow, so it needn't be nearer the real one than the gap without."], "structure": {"cell": {"a": 4.272, "c": 30.088}, "sites": [["Bi", "3a", 0, 0, 0], ["Bi", "3a", 0, 0, 0.1934], ["Te", "3a", 0, 0, 0.3917], ["Te", "3a", 0, 0, 0.5951], ["S", "3a", 0, 0, 0.8171]], "relaxed_in": "r²SCAN+rVV10", "starting_structure": "a calculated one from the Alexandria database"}, "values": {"sites": {"Bi1": {"Vzz_1e21_V_per_m2": 4.94, "asymmetry": 0.0, "Vzz_axis": "along c", "isotope": "209Bi", "quadrupole_coupling_size_MHz": 50.4, "highest_NQR_line_MHz": 8.4}, "Bi2": {"Vzz_1e21_V_per_m2": 1.85, "asymmetry": 0.0, "Vzz_axis": "along c", "isotope": "209Bi", "quadrupole_coupling_size_MHz": 18.9, "highest_NQR_line_MHz": 3.14}, "Te1": {"Vzz_1e21_V_per_m2": -1.19, "asymmetry": 0.0}, "Te2": {"Vzz_1e21_V_per_m2": 13.8, "asymmetry": 0.0}, "S": {"Vzz_1e21_V_per_m2": -5.71, "asymmetry": 0.0, "isotope": "33S", "quadrupole_coupling_size_MHz": 9.57, "highest_NQR_line_MHz": 4.79}}}, "ground_state": {"method": "r²SCAN+rVV10", "program": "dft", "energy_above_hull_meV_per_atom": 51, "magnetic_order": "none"}, "notes_on_the_results": {"notes": ["By Löwdin's projections, Bi1's p orbital along the axis of Vzz holds 0.86 electrons, and the two across it 0.88 each on average; Bi2's p orbital along the axis of Vzz holds 0.78 electrons, and the two across it 0.78 each on average. These counts move charge from anions to cations, so they compare only between sites with like neighbours, and to about 0.03 electron. In our tests an imbalance of under 0.2 electron followed the gradient poorly.", "The remaining notes are on the crystal's structure and ground state.", "The crystal lies 51 meV per atom above another structure of this formula, a measured one (COD 9012420) in space group R-3m."]}, "run_times": {"this_property": ["r²SCAN+rVV10 single point with electric field gradients (5 atoms, 338 k-points, 800 eV cutoff): 32 s on 4 vCPUs (AMD EPYC).", "r²SCAN+rVV10 single point (5 atoms, 338 k-points): 15 s on 4 vCPUs (AMD EPYC).", "Together these used 3.1 vCPU-minutes."]}}